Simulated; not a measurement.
{"formula": "RbPmF4", "space_group": "Pnma", "property": "band gap", "method": {"name": "HSE06, without phonons or spin–orbit coupling", "program": "our DFT code"}, "notes": ["HSE06's band edges were sought on its k-mesh, at points where the ground state's bands lie at or near their edges, and where its own levels pointed to a narrower gap. So a place that symmetry doesn't fix is usually taken from those bands, and is only rough.", "Real 4f levels can lie within the gap, and absorb light below it.", "Coordinates of k are in the reciprocal axes of the conventional cell.", "The remaining notes are on the crystal's structure and ground state.", "Pm is calculated as trivalent, with its 4f electrons held in the core, so their moment and levels are left out. Its PAW file is pslibrary's, regenerated with an added f projector that was set by agreement with VASP."], "structure": {"cell": {"a": 6.321, "b": 3.726, "c": 16.055}, "sites": [["Rb", "4c", 0.2246, 0.25, 0.2012], ["Pm", "4c", 0.2518, 0.25, 0.9436], ["F", "4c", 0.0001, 0.25, 0.055], ["F", "4c", 0.099, 0.25, 0.8152], ["F", "4c", 0.1096, 0.25, 0.3726], ["F", "4c", 0.1331, 0.25, 0.5366]], "relaxed_in": "r²SCAN", "starting_structure": "a calculated one from the Alexandria database"}, "values": {"band_gap_eV": 9.16, "gap_type": "indirect", "valence_top_at": "near k = (0.37, 0.45, 0.08)", "conduction_bottom_at": "Γ", "least_direct_gap_eV": 9.27, "least_direct_gap_at": "Γ"}, "ground_state": {"method": "r²SCAN", "program": "our DFT code", "energy_above_hull_meV_per_atom": 0, "band_gap_eV": 7.83, "magnetic_order_without_4f_moments": "none"}, "notes_on_the_results": {"on_the_method": {"known_error": "In our tests on 19 halides to which it gave over 6 eV, HSE06 was 2 eV narrower than the measured gap on average."}}, "run_times": {"this_property": ["Our DFT code, HSE06 single point with band energies (24 atoms, 18 k-points, bands at 8 k-points): 3.3 min on 16 vCPUs (Intel Xeon)."]}}